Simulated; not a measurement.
{"formula": "CeReB4", "space_group": "Pbam", "property": "Bader charges", "method": {"name": "r²SCAN, with Bader's analysis of the density", "program": "our DFT code", "known_error": "In our tests on over 100 crystals, our DFT code's and VASP's mean charges of an element differed by 0.01 e in the median, and by about 0.3 e at most, in perchlorates, where our DFT code's match a calculation with all the electrons."}, "notes": ["Sites are numbered by element in the order of the structure's list, and are given only where an element's atoms differ by 0.05 e or more.", "A Bader charge is not an oxidation state: in a salt it's usually smaller, and in an alloy it also counts how the atoms share the space.", "Our own script averages the atoms' charges, and gives any maximum of the density on a bond between two like atoms of a non-metal or metalloid to those atoms.", "Electrons between the atoms, as in an electride, count as an atom's unless the density has a maximum there.", "The values leave out spin–orbit coupling.", "The remaining notes are on the crystal's structure and ground state.", "r²SCAN leaves the 4f electron of trivalent Ce at the Fermi level, which can make an insulator a metal. A partly filled 4f shell has several states in r²SCAN, and a calculation can end in one that is up to 0.1 eV per atom above the lowest."], "structure": {"cell": {"a": 6, "b": 11.626, "c": 3.675}, "sites": [["Ce", "4g", 0.1261, 0.1504, 0], ["Re", "4g", 0.1353, 0.4089, 0], ["B", "4h", 0.025, 0.6901, 0.5], ["B", "4h", 0.1118, 0.5459, 0.5], ["B", "4h", 0.1389, 0.9687, 0.5], ["B", "4h", 0.2155, 0.8153, 0.5]], "relaxed_in": "r²SCAN", "starting_structure": "a measured one from the Crystallography Open Database"}, "values": {"mean_charges_e": {"Ce": 1.58, "Re": 0.36, "B": -0.49}, "charges_of_unlike_sites_e": {"B1": -0.48, "B2": -0.49, "B3": -0.46, "B4": -0.51}, "mean_basin_volumes_Å3": {"Ce": 16.2, "Re": 14.5, "B": 8.3}}, "ground_state": {"method": "r²SCAN", "program": "our DFT code", "energy_above_hull_meV_per_atom": 0, "magnetic_order": "none"}, "run_times": {"this_property": ["Our DFT code, r²SCAN single point with Bader charges (24 atoms, 324 k-points): 40 s on 16 vCPUs (AMD EPYC)."]}}